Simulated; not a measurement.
{"formula": "Ti2AgN", "space_group": "Cmcm", "property": "electric field gradients and quadrupole couplings", "method": {"name": "r²SCAN", "program": "dft", "known_error": "In our tests on 74 crystals, 83 quadrupole couplings of various elements lay typically 10% from the measured ones, and within 25% four times in five, though small ones can be far off."}, "notes": ["The gradients are for atoms at rest. Vzz is the tensor's principal value of largest size. A coupling is the size of eQVzz/h, for the isotope's tabulated quadrupole moment Q (Stone, IAEA, INDC(NDS)-0833, 2021). A site's number counts its element's sites in the structure's order."], "caution": "Some of these results are doubtful; see the notes after them.", "values": {"sites": {"Ti1": {"Vzz_1e21_V_per_m2": -4.67, "asymmetry": 0.84, "isotope": "49Ti", "quadrupole_coupling_size_MHz": 27.9, "highest_NQR_line_MHz": 5.53}, "Ti2": {"Vzz_1e21_V_per_m2": -0.46, "asymmetry": 0.14, "isotope": "49Ti", "quadrupole_coupling_size_MHz": 2.74, "highest_NQR_line_MHz": 0.586}, "Ag": {"Vzz_1e21_V_per_m2": 7.38, "asymmetry": 0.43}, "N": {"Vzz_1e21_V_per_m2": 0.71, "asymmetry": 0.17, "Vzz_axis": "along c (towards a neighbouring Ti)", "isotope": "14N", "quadrupole_coupling_size_MHz": 0.35, "highest_NQR_line_MHz": 0.278}}}, "structure": {"cell": {"a": 2.996, "b": 16.883, "c": 4.25}, "sites": [["Ti", "4c", 0, 0.1189, 0.25], ["Ti", "4c", 0, 0.2856, 0.25], ["Ag", "4c", 0, 0.4527, 0.25], ["N", "4c", 0, 0.7007, 0.25]], "relaxed_in": "r²SCAN", "starting_structure": "a calculated one from the Open Quantum Materials Database"}, "ground_state": {"method": "r²SCAN", "program": "dft", "energy_above_hull_meV_per_atom": 65, "magnetic_order": "none"}, "notes_on_the_results": {"notes": ["By Löwdin's projections, N's p orbital along the axis of Vzz holds 1.41 electrons, and the two across it 1.42 each on average. These counts move charge from anions to cations, so they compare only between sites with like neighbours, and to about 0.03 electron. In our tests an imbalance of under 0.2 electron followed the gradient poorly.", "At Ti1, Ti2 and Ag, a coarser mesh of k-points may change the gradient by up to a quarter, or by 0.04 × 10²¹ V/m² where it is small.", "Where the asymmetry is near 1, Vzz's sign and axis say little."]}, "run_times": {"this_property": ["r²SCAN single point with electric field gradients, 2 runs (8 atoms): 18 s (1,980 k-points) and 31 s (4,160 k-points) on 16 vCPUs (Intel Xeon).", "r²SCAN single point (8 atoms, 960 k-points): 78 s on 4 vCPUs (Intel Xeon).", "Together these used 18 vCPU-minutes."]}}